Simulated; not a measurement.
{"material": "amorphous Mg₀.₈Al₀.₂O₁.₁ on Ge", "family": "amorphous insulators on silicon, germanium and other cubic channels", "design": {"channel": "Ge", "host": "Mg", "guest": "Al", "share": 0.2, "nitrogen": 0}, "what": "one cell of amorphous Mg₀.₈Al₀.₂O₁.₁", "formula": "Al12Mg48O66", "method": "Quenched from the melt with the learned potential PET-MAD, which also gave the vibrations, and relaxed with its cell in r²SCAN (our DFT code). The gap with vibrations is from one snapshot, so its difference from the gap at rest is noisy. A gap is at Γ. It passes over one filled level for every 20 anions, and up to as many empty ones that are spread over fewer than ten atoms. The optical permittivity is from r²SCAN in VASP.", "check_against_measurements": {"summary": "This method failed its check, against internal photoemission from one group on 12 channels and photoemission from seven groups on silicon. Between channels, a change in the insulator's conduction edge over the channel's valence edge was 0.68 eV off (root mean square), where 0.5 was allowed and predicting no change gives 0.70. A change of insulator was 0.69 eV off for electrons, against 0.64, and 0.87 for holes, against 0.92. Without silica, both were about twice as far off as predicting no change. Against internal photoemission, the conduction edges of insulators other than silica lay 0.5 eV too low on silicon, on average, and 0.5 eV too high on germanium. Barriers for holes were 0.7 eV too high on average, and Al₂O₃'s and HfO₂'s on silicon 0.9 to 2.3 eV too high. Nine of the alloy channels weren't compared, SiGe among them. The channel's gap, which the barrier for electrons subtracts, is unchecked, as are the density, the permittivity and the bonds.", "properties": {}}, "caveats": ["By our own rule, a cell is partly crystallised if its cations' strongest Bragg peak is over half a perfect crystal's. Glassy ones have 0.15 to 0.4 of it, and some lie between.", "The hybrid's gaps of these glasses can miss those of real films by about 2 eV either way. Silica's is 9.9 eV against a measured 8.9 (Afanas'ev and Stesmans, 2000)."], "quench_ps": 13.8, "partly_crystallised": false, "density_g_cm3": 2.87, "optical_permittivity_zz": 2.818, "gap_ev": {"r2scan": 3.476, "hse06": 4.462, "dielectric_dependent_pbe0": 6.202, "dielectric_dependent_pbe0_with_vibrations": 5.887}, "cations": {"Al": {"anions_around": 4.0, "median_bond_angstrom": 1.764}, "Mg": {"anions_around": 4.5, "median_bond_angstrom": 2.021}}, "largest_force_left_ev_angstrom": 0.061, "structure_from_learned_potential": {"lattice_angstrom": [[11.392, 0.0, 0.0], [0.0, 11.392, 0.0], [0.0, 0.0, 11.392]], "sites_fractional": [["Mg", 0.8087, 0.921, 0.7419], ["O", 0.4197, 0.1737, 0.1538], ["O", 0.8639, 0.2398, 0.1634], ["O", 0.2652, 0.1536, 0.8084], ["O", 0.7498, 0.1177, 0.9743], ["O", 0.724, 0.4029, 0.8915], ["O", 0.1516, 0.7688, 0.4274], ["Mg", 0.3263, 0.2756, 0.2565], ["O", 0.7214, 0.6534, 0.8745], ["Mg", 0.4439, 0.5685, 0.6391], ["O", 0.4175, 0.9765, 0.6706], ["O", 0.1479, 0.8162, 0.1773], ["O", 0.2233, 0.8412, 0.6639], ["O", 0.8583, 0.0951, 0.7399], ["Mg", 0.5, 0.8713, 0.7823], ["O", 0.5879, 0.49, 0.7085], ["Mg", 0.3135, 0.4223, 0.8225], ["Mg", 0.3777, 0.3493, 0.494], ["Mg", 0.8956, 0.5321, 0.4017], ["Mg", 0.3949, 0.9432, 0.3327], ["O", 0.6233, 0.1624, 0.7738], ["Mg", 0.0047, 0.2679, 0.2887], ["Mg", 0.1362, 0.4642, 0.3493], ["Al", 0.6767, 0.9617, 0.4514], ["Mg", 0.0261, 0.1217, 0.6831], ["Mg", 0.7741, 0.2636, 0.4373], ["Mg", 0.5609, 0.3116, 0.6895], ["Mg", 0.1844, 0.5304, 0.6063], ["O", 0.9405, 0.542, 0.8797], ["Al", 0.9857, 0.23, 0.0594], ["Al", 0.2795, 0.6935, 0.4165], ["Mg", 0.6573, 0.6586, 0.7113], ["Mg", 0.1669, 0.0923, 0.932], ["O", 0.678, 0.8314, 0.3605], ["Mg", 0.9498, 0.571, 0.1667], ["Mg", 0.915, 0.0582, 0.9095], ["Al", 0.7998, 0.5287, 0.9309], ["O", 0.6393, 0.3049, 0.1252], ["O", 0.5601, 0.5743, 0.2579], ["O", 0.5382, 0.0191, 0.4233], ["Mg", 0.7484, 0.8067, 0.9519], ["O", 0.0259, 0.0834, 0.0349], ["Al", 0.7242, 0.175, 0.1188], ["O", 0.489, 0.3234, 0.3558], ["Mg", 0.4118, 0.5514, 0.1674], ["O", 0.2271, 0.3229, 0.3926], ["Al", 0.0258, 0.8523, 0.8279], ["O", 0.2551, 0.5956, 0.2942], ["O", 0.9747, 0.4425, 0.276], ["O", 0.4898, 0.0664, 0.9484], ["Mg", 0.5676, 0.47, 0.8788], ["Mg", 0.0738, 0.9884, 0.1691], ["O", 0.6585, 0.915, 0.8455], ["Al", 0.6317, 0.0598, 0.8913], ["Al", 0.579, 0.4521, 0.3615], ["O", 0.3397, 0.1009, 0.3767], ["O", 0.3039, 0.4141, 0.6453], ["O", 0.8938, 0.4325, 0.6711], ["Mg", 0.1872, 0.4148, 0.0683], ["Mg", 0.1819, 0.1418, 0.4213], ["O", 0.4251, 0.2291, 0.6191], ["Mg", 0.613, 0.9119, 0.1969], ["Mg", 0.2421, 0.7133, 0.7704], ["Mg", 0.9203, 0.024, 0.3717], ["O", 0.5128, 0.7364, 0.6693], ["O", 0.4049, 0.7883, 0.4091], ["O", 0.9523, 0.8861, 0.4681], ["Mg", 0.0166, 0.3865, 0.8188], ["Mg", 0.4761, 0.3048, 0.0555], ["Al", 0.4033, 0.0408, 0.0784], ["Mg", 0.098, 0.5925, 0.9145], ["O", 0.0517, 0.4941, 0.5002], ["O", 0.7705, 0.0888, 0.4457], ["O", 0.0781, 0.0001, 0.8056], ["Mg", 0.8101, 0.7997, 0.2461], ["Mg", 0.6474, 0.625, 0.1142], ["O", 0.8904, 0.8864, 0.8988], ["O", 0.2574, 0.0066, 0.0441], ["Al", 0.1956, 0.6723, 0.1677], ["O", 0.519, 0.5756, 0.0114], ["Mg", 0.2547, 0.8396, 0.0167], ["O", 0.9261, 0.9187, 0.2327], ["O", 0.9431, 0.2605, 0.914], ["Mg", 0.8359, 0.7909, 0.5432], ["Mg", 0.5253, 0.1519, 0.2961], ["O", 0.7213, 0.917, 0.5943], ["O", 0.3894, 0.8084, 0.8987], ["Mg", 0.7768, 0.394, 0.1885], ["O", 0.7349, 0.4213, 0.3613], ["Mg", 0.2447, 0.0019, 0.7115], ["O", 0.909, 0.6734, 0.3019], ["O", 0.7883, 0.6308, 0.5901], ["Mg", 0.733, 0.4585, 0.6122], ["O", 0.1715, 0.0974, 0.5847], ["O", 0.5309, 0.5348, 0.4822], ["Mg", 0.9386, 0.6065, 0.7074], ["Mg", 0.7819, 0.2515, 0.8464], ["O", 0.0734, 0.2921, 0.6787], ["O", 0.4486, 0.9275, 0.173], ["O", 0.6992, 0.7885, 0.1142], ["O", 0.7972, 0.5371, 0.0901], ["O", 0.3462, 0.4009, 0.1325], ["O", 0.4583, 0.3329, 0.876], ["O", 0.3199, 0.6741, 0.0758], ["Mg", 0.433, 0.1631, 0.8081], ["Mg", 0.7305, 0.1228, 0.6266], ["O", 0.3623, 0.587, 0.8215], ["Mg", 0.556, 0.694, 0.4004], ["Al", 0.4095, 0.6641, 0.9464], ["O", 0.0612, 0.1026, 0.31], ["Al", 0.9908, 0.3657, 0.5711], ["O", 0.1032, 0.5735, 0.0955], ["O", 0.3079, 0.6367, 0.5554], ["O", 0.9515, 0.7987, 0.6953], ["Mg", 0.2401, 0.246, 0.6639], ["O", 0.9424, 0.2757, 0.4575], ["O", 0.1331, 0.7697, 0.9039], ["Mg", 0.4252, 0.0832, 0.5353], ["O", 0.1655, 0.426, 0.9032], ["Mg", 0.0267, 0.8058, 0.3239], ["Mg", 0.3811, 0.8165, 0.5887], ["O", 0.1112, 0.6033, 0.7347], ["O", 0.6967, 0.2903, 0.5858], ["Mg", 0.084, 0.8363, 0.5673], ["O", 0.6604, 0.0737, 0.2104], ["O", 0.1008, 0.2909, 0.1379]]}, "structure_after_r2scan": {"lattice_angstrom": [[11.42, -0.005, -0.04], [-0.005, 11.361, -0.017], [-0.04, -0.017, 11.355]], "sites_fractional": [["Mg", 0.8088, 0.9212, 0.7423], ["O", 0.4201, 0.1733, 0.1527], ["O", 0.8645, 0.2392, 0.1634], ["O", 0.2656, 0.1547, 0.8094], ["O", 0.7498, 0.118, 0.9744], ["O", 0.7238, 0.4034, 0.8909], ["O", 0.1515, 0.7685, 0.4281], ["Mg", 0.3262, 0.2749, 0.2554], ["O", 0.7227, 0.6539, 0.873], ["Mg", 0.4433, 0.5683, 0.6393], ["O", 0.4168, 0.9772, 0.671], ["O", 0.1496, 0.8174, 0.1785], ["O", 0.2231, 0.8413, 0.6649], ["O", 0.8589, 0.0954, 0.739], ["Mg", 0.4998, 0.8717, 0.7831], ["O", 0.5877, 0.4899, 0.7083], ["Mg", 0.3139, 0.422, 0.8234], ["Mg", 0.3784, 0.3498, 0.4937], ["Mg", 0.8956, 0.5313, 0.4016], ["Mg", 0.3938, 0.9425, 0.3314], ["O", 0.6233, 0.1615, 0.7734], ["Mg", 0.0049, 0.2679, 0.289], ["Mg", 0.1356, 0.4643, 0.3494], ["Al", 0.6764, 0.9614, 0.451], ["Mg", 0.0258, 0.1217, 0.6817], ["Mg", 0.7735, 0.2628, 0.4374], ["Mg", 0.561, 0.3111, 0.6895], ["Mg", 0.1845, 0.5298, 0.6069], ["O", 0.9405, 0.5419, 0.8806], ["Al", 0.9859, 0.2303, 0.06], ["Al", 0.279, 0.6933, 0.4168], ["Mg", 0.6567, 0.6586, 0.7103], ["Mg", 0.1665, 0.0946, 0.9323], ["O", 0.6778, 0.8305, 0.3602], ["Mg", 0.9507, 0.5706, 0.1664], ["Mg", 0.9146, 0.059, 0.9096], ["Al", 0.8001, 0.5291, 0.9307], ["O", 0.64, 0.3049, 0.1262], ["O", 0.5603, 0.5747, 0.2584], ["O", 0.5382, 0.0182, 0.4229], ["Mg", 0.7491, 0.8072, 0.9518], ["O", 0.0262, 0.0839, 0.0348], ["Al", 0.7245, 0.175, 0.1194], ["O", 0.4893, 0.3232, 0.3556], ["Mg", 0.412, 0.5515, 0.1671], ["O", 0.2276, 0.3234, 0.392], ["Al", 0.0255, 0.8526, 0.8287], ["O", 0.2552, 0.5949, 0.2943], ["O", 0.974, 0.4421, 0.2755], ["O", 0.4902, 0.0658, 0.9475], ["Mg", 0.5677, 0.4702, 0.8789], ["Mg", 0.073, 0.9889, 0.1694], ["O", 0.659, 0.9155, 0.8453], ["Al", 0.6316, 0.0601, 0.8916], ["Al", 0.5789, 0.4522, 0.3619], ["O", 0.3394, 0.1003, 0.376], ["O", 0.3046, 0.4141, 0.6454], ["O", 0.8938, 0.4323, 0.6701], ["Mg", 0.1874, 0.4145, 0.0684], ["Mg", 0.1827, 0.1422, 0.4211], ["O", 0.425, 0.2286, 0.6183], ["Mg", 0.6127, 0.9116, 0.1958], ["Mg", 0.2413, 0.7133, 0.7713], ["Mg", 0.9205, 0.0246, 0.3715], ["O", 0.5121, 0.7364, 0.6696], ["O", 0.4039, 0.7882, 0.4094], ["O", 0.9522, 0.8865, 0.4687], ["Mg", 0.0166, 0.3864, 0.8189], ["Mg", 0.4771, 0.3051, 0.056], ["Al", 0.4036, 0.0405, 0.0766], ["Mg", 0.0981, 0.5923, 0.9147], ["O", 0.0513, 0.4935, 0.5003], ["O", 0.7706, 0.0879, 0.4457], ["O", 0.078, 0.0004, 0.8053], ["Mg", 0.8102, 0.7995, 0.246], ["Mg", 0.6477, 0.625, 0.1149], ["O", 0.8911, 0.8866, 0.8996], ["O", 0.2578, 0.0073, 0.0426], ["Al", 0.1965, 0.673, 0.168], ["O", 0.5191, 0.5765, 0.0116], ["Mg", 0.255, 0.84, 0.0167], ["O", 0.926, 0.9185, 0.2322], ["O", 0.9432, 0.2608, 0.9142], ["Mg", 0.8357, 0.7914, 0.543], ["Mg", 0.5256, 0.1514, 0.2954], ["O", 0.7211, 0.9167, 0.5942], ["O", 0.3889, 0.8091, 0.8989], ["Mg", 0.7777, 0.3941, 0.1891], ["O", 0.7345, 0.4215, 0.3621], ["Mg", 0.2448, 0.0024, 0.7124], ["O", 0.9095, 0.673, 0.3018], ["O", 0.788, 0.6311, 0.59], ["Mg", 0.7329, 0.458, 0.6128], ["O", 0.171, 0.0968, 0.5845], ["O", 0.53, 0.5348, 0.4823], ["Mg", 0.9383, 0.6064, 0.708], ["Mg", 0.7818, 0.2518, 0.8465], ["O", 0.0739, 0.292, 0.6786], ["O", 0.4486, 0.9274, 0.1721], ["O", 0.6993, 0.7884, 0.1136], ["O", 0.7975, 0.5376, 0.0903], ["O", 0.3465, 0.4007, 0.132], ["O", 0.4589, 0.3324, 0.8758], ["O", 0.3198, 0.6745, 0.0758], ["Mg", 0.4333, 0.1628, 0.8072], ["Mg", 0.7292, 0.1217, 0.6265], ["O", 0.362, 0.5872, 0.8219], ["Mg", 0.5544, 0.6944, 0.4015], ["Al", 0.4094, 0.665, 0.9468], ["O", 0.0613, 0.1029, 0.3103], ["Al", 0.9907, 0.3652, 0.5711], ["O", 0.1037, 0.5739, 0.096], ["O", 0.3071, 0.6363, 0.5556], ["O", 0.9514, 0.7988, 0.6955], ["Mg", 0.2405, 0.2458, 0.6633], ["O", 0.9412, 0.2749, 0.4575], ["O", 0.1325, 0.77, 0.9049], ["Mg", 0.4254, 0.0825, 0.5346], ["O", 0.1659, 0.4259, 0.9029], ["Mg", 0.0269, 0.8063, 0.3239], ["Mg", 0.3801, 0.8162, 0.5897], ["O", 0.1103, 0.6033, 0.7345], ["O", 0.6963, 0.2896, 0.5859], ["Mg", 0.0839, 0.8361, 0.568], ["O", 0.6604, 0.0734, 0.2102], ["O", 0.1014, 0.291, 0.1385]]}, "run_times": ["r²SCAN and HSE06 on the channel's crystal in our DFT code (8 atoms): 44 s on 16 vCPUs (Intel Xeon).", "melt, quench and vibrations of the glass with PET-MAD, 6 runs (126 atoms): 2,616 to 4,400 s each on 4 vCPUs (AMD EPYC).", "r²SCAN relaxation of the glass in our DFT code, 6 runs (126 atoms): 61 to 354 s each on 16 vCPUs (AMD EPYC, Intel Xeon).", "levels of the glass in our DFT code, once with HSE06 and twice with dielectric-dependent PBE0, 6 runs (126 atoms): 252 to 393 s each on 16 vCPUs (AMD EPYC, Intel Xeon).", "melt and quench of the insulator on the channel with PET-MAD, 10 runs (272 atoms): 838 to 3,652 s each on 16 vCPUs (AMD EPYC, Intel Xeon).", "r²SCAN relaxation of the stack in our DFT code, 10 runs (272 atoms): 237 to 518 s each on 16 vCPUs (AMD EPYC, Intel Xeon)."]}